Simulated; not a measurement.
{"formula": "BaIr2In9", "space_group": "P6/mmm", "property": "vacancy", "of": {"defect": "Ir vacancy", "charge": 0}, "method": {"name": "r²SCAN supercell, relaxed in a fixed cell", "program": "dft", "known_error": "In 25 pure metals the vacancy's energy was 0.3 eV from the measured one on average and up to 1.1 eV off; no alloy or metallic compound was checked, and of magnetic compounds only two oxides, whose O vacancies were 0.3 and 0.9 eV too high."}, "notes": ["It is in a supercell of 48 atoms that repeats every 9.9 Å.", "In the compound the chemical potential of Ir is at most its element's, and wherever it is lower, the vacancy costs less by as much.", "The values leave out spin–orbit coupling."], "caution": "Some of these results are doubtful; see the notes after them.", "structure": {"cell": {"a": 8.92, "c": 4.33}, "sites": [["Ba", "1a", 0, 0, 0], ["Ir", "2c", "1/3", "2/3", 0], ["In", "3f", 0.5, 0, 0], ["In", "6m", 0.2075, 0.415, 0.5]], "relaxed_in": "r²SCAN", "starting_structure": "a measured one from the Crystallography Open Database"}, "values": {"formation_energy_with_its_atom_put_in_its_element_eV": 1.37, "the_same_with_no_atom_moved_eV": 1.95, "element_as": "fcc Ir (space group Fm-3m)", "change_of_net_moment_muB": 0.0}, "ground_state": {"method": "r²SCAN", "program": "dft", "energy_above_hull_meV_per_atom": 0, "magnetic_order": "none"}, "notes_on_the_results": {"notes": ["Relaxing moves the nearest atoms: 9 In by between 0.30 Å inwards and 0.07 Å outwards.", "A learned potential (PET-OMat) gave DFT its first guess. It finds the crystal itself ready to distort, which may be its own error, so it didn't look for other minima, and one may be lower."]}, "run_times": {"this_property": ["The learned potential PET-OMat, relaxations of a supercell with a vacancy (47 atoms, 1 defect position): 38 s on 16 vCPUs (Intel Xeon).", "r²SCAN relaxation in a fixed cell, 2 runs (18 k-points, 5 steps): 42 s (48 atoms) and 1.7 min (47 atoms) on 16 vCPUs.", "r²SCAN single point, 4 runs (47 atoms): from 30 s (18 k-points) to 3.9 min (128 k-points) on 16 vCPUs, summing to 6.8 min.", "r²SCAN single point, 2 runs (12 atoms): 24 s (72 k-points) and 90 s (512 k-points) on 4 vCPUs (Intel Xeon).", "Together these used 2.8 vCPU-hours.", "Its runs, timed or not, include those on the perfect crystal, but not any shared ones behind its element's energy."]}}